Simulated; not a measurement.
{"formula": "LaCuOSe", "space_group": "P4/nmm", "property": "point defect", "of": {"defect": "F on O's site"}, "method": {"name": "r²SCAN supercell at one k-point, searched from several starting structures in PBEsol, corrected for its size, and set against HSE06's band edges", "program": "VASP 6.6.1, with our DFT code for the band edges and the permittivity, and pydefect 0.10.1 for the correction", "known_error": "Twenty donors' levels were 0.15 eV from measured ones on average, but the seven deeper than 0.1 eV were 0.4 off and the worst 1.4; formation energies were 0.5 eV off for Schottky and Frenkel pairs, nearly all in halides, and a like calculation of neutral oxygen vacancies was 0.8 eV off."}, "notes": ["Charges from +1 to −1 were calculated, in a supercell of 64 atoms whose images lie 11.5 Å apart. There, at one mean-value k-point, away from Γ, VASP relaxed ten defect structures with PBEsol, and then, with r²SCAN, the best at each charge that the defect held. A relaxation stops, often at its first step in the second functional, once it is predicted to gain under 4 meV more in the first or 8 meV in the second, and that gain is counted. One that runs out of steps may have up to 50 meV left. The size correction (after Kumagai and Oba) uses a static permittivity of 17 to 21 by axis.", "The remaining notes are on the crystal's structure and ground state.", "r²SCAN puts Cu's and Ag's filled d levels too high, so such a compound's gap is typically 0.6 to 1.1 eV too narrow, and can close."], "caution": "Some of these results are doubtful; see the notes after them.", "values": {"host_band_gap_eV": 2.71, "stable_charges": [1, 0], "further_charges_may_be_stable": true, "transition_levels": [{"charges": "+1/0", "above_valence_band_eV": 2.69, "below_conduction_band_eV": 0.02, "kind": "shallow donor"}], "formation_energy_with_fermi_level_at_valence_band_top_eV": {"+1": -0.58, "0": 2.11}, "formation_energy_with_fermi_level_in_mid_gap_eV": 0.78, "growth_for_these_energies": {"favours_the_defect": "most", "chemical_potentials_from_elements_at_0_K_eV": {"F": -4.29, "O": -3.15}, "in_equilibrium_with": ["elemental Cu", "solid LaSeF from the Materials Project"]}}, "structure": {"origin_choice": 2, "cell": {"a": 4.057, "c": 8.815}, "sites": [["La", "2c", 0.25, 0.25, 0.3596], ["Cu", "2a", 0.75, 0.25, 0], ["O", "2b", 0.75, 0.25, 0.5], ["Se", "2c", 0.25, 0.25, 0.8331]], "relaxed_in": "r²SCAN", "starting_structure": "a measured one from the Crystallography Open Database"}, "ground_state": {"method": "r²SCAN", "program": "our DFT code", "energy_above_hull_meV_per_atom": 0, "magnetic_order": "none"}, "notes_on_the_results": {"notes": ["Aligned by the mean electrostatic potential, HSE06's valence-band top lies 0.59 eV below r²SCAN's, and its conduction-band bottom 0.26 eV above r²SCAN's, whose gap is 1.86 eV with the supercell's settings. Unless it is said below, a deep level stays put while those edges move, so its depth changes by that edge's shift.", "The level (+1/0) is shallow: no deeper state of its electron was found by a search that began in PBEsol, and a hydrogen-like model with a calculated band mass of 0.58 free-electron masses binds it by roughly 0.021 eV.", "At a charge of +1, it has 4 La at 2.50 Å and 4 O at 2.82 Å, where O had 4 La at 2.38 Å and 4 O at 2.87 Å.", "Much of the conduction-band bottom lies on La, whose 4f levels r²SCAN misplaces, so the defect's levels are less sure than usual. At a charge of −1 the extra electrons spread widely from each of the search's usual starting structures that settled in PBEsol, whose conduction band lies too low. So four distorted starting structures were relaxed again at a k-point where that band lies 0.34 eV higher. The lowest structure that kept those electrons localised gave no such state back at the usual k-point, with its atoms held. A DX centre isn't ruled out.", "F₂ and O₂ are taken as no richer than at 1000 K and 1 bar, and all else is at 0 K. With the Fermi level less than 0.58 eV above the valence-band top its energy is below zero, so it would form until it had pushed the Fermi level back.", "Only the nearest neighbours are listed, so longer bonds may be left out. HSE06 often makes so wide a gap too narrow, by a few tenths of an eV or, in the widest, by over 2 eV, so levels may lie further from one edge or both than is given, and one just inside the true gap may be missed. The edges' error also passes into the formation energies of charged states, and of those with a shallow or localised carrier."]}, "run_times": {"this_property": ["Our DFT code, r²SCAN single point (8 atoms, 64 k-points): 8 s on 4 vCPUs (AMD EPYC).", "Our DFT code, HSE06 single point with band energies (8 atoms, 64 k-points, bands at 2 k-points): 39 s on 16 vCPUs (AMD EPYC).", "Our DFT code, r²SCAN single point with band energies (8 atoms, 128 k-points, bands at 4 k-points): 8 s on 4 vCPUs (AMD EPYC).", "Our DFT code, r²SCAN DFPT Γ-point phonons, permittivity and Born charges with their ground state (8 atoms, 100 k-points, further k-points of its own for the field's response): 32 s on 16 vCPUs (AMD EPYC).", "pydefect, finite-size charge corrections, 10 runs: 2 to 4 s each on 4 vCPUs (AMD EPYC), summing to 31 s.", "Its runs, timed or not, include those on the perfect crystal, and any on an element, but not those behind its hull of competing phases."]}}